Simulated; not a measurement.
{"formula": "DyZn5", "space_group": "P6/mmm", "property": "surface energy and work function", "of": {"face": "(1 0 -1 0)", "terminations": ["half a plane of Zn, with 2 Zn at 0.76 Å beneath it as cut", "half a plane of Zn, with DyZn at 1.52 Å beneath it as cut"]}, "method": {"name": "r²SCAN on a slab", "program": "our DFT code", "known_error": "In our r²SCAN tests, work functions were 0.2 eV too low on average and up to 0.7 (37 faces of 16 crystals), and five elements' mean surface energies within 21% of measurement; compounds' are untested."}, "notes": ["The surface stress is rough: in our test on one face of a metal, it went from 0.8 to 1.9 N/m with the mesh and the thickness.", "The cut leaves half of one plane on each side, and a face that ends in a whole plane can have very different values.", "The cut breaks 30.0 Dy–Zn (3.04 to 3.34 Å) and 30.0 Zn–Zn (2.56 to 3.04 Å) bonds per nm², for the two new faces together.", "The slab's two sides differ, so its energy and stress are their means, and any pair of numbers is in the order of the terminations.", "The slab is bare and stoichiometric. A learned potential (PET-OMat) chose its cut and starting positions, from which r²SCAN relaxed it, with its middle held. A reconstruction may have been missed, and no other thickness was tried.", "The remaining notes are on the crystal's structure and ground state.", "Dy is calculated as trivalent, with its 4f electrons held in the core, so their moment and levels are left out. Its PAW file is pslibrary's, regenerated with an added f projector that was set by agreement with VASP."], "caution": "The crystal's structure or ground state is in some doubt; see the notes after the results.", "values": {"mean_surface_energy_J_per_m2": 1.4, "work_function_eV": [4.39, 4.08], "mean_tensile_surface_stress_averaged_over_directions_N_per_m": 1.0, "outer_atoms_move_out_from_slab_middle_A": [{"Zn": -0.22}, {"Zn": -0.15}]}, "structure": {"cell": {"a": 5.257, "c": 4.123}, "sites": [["Dy", "1a", 0, 0, 0], ["Zn", "2c", "1/3", "2/3", 0], ["Zn", "3g", 0.5, 0, 0.5]], "relaxed_in": "r²SCAN", "starting_structure": "a calculated one from the Materials Project", "slab": {"atoms": 36, "thickness_A": 13.7, "surface_cell": {"a": 6.68, "b": 6.68, "gamma": 76.2}}}, "ground_state": {"method": "r²SCAN", "program": "our DFT code", "energy_above_hull_meV_per_atom": 0, "magnetic_order_without_4f_moments": "none"}, "notes_on_the_results": {"notes": ["Another cut of this face gives 1.35 J/m², as the mean of its two sides.", "The remaining notes are on the crystal's structure and ground state.", "Learned potentials relaxed some other structures of this formula and put them higher, and DFT didn't calculate them, so one may still be lower."]}, "run_times": {"this_property": ["The learned potential PET-OMat, first guess at the structure, which DFT may not use (6 atoms): 8 s on 4 vCPUs (AMD EPYC).", "The learned potential PET-OMat, screening and relaxations of candidate slabs, 3 runs (at most 112 atoms): from 45 s (1 face) to 5.3 min (12 faces) on 16 vCPUs, summing to 6.8 min.", "Our DFT code, r²SCAN relaxation in a fixed cell, 5 runs (cell with vacuum): from 18 s (24 atoms, 49 k-points, 5 steps) to 2.0 min (60 atoms, 24 k-points, 6 steps) on 16 vCPUs (AMD EPYC), summing to 4.1 min.", "Our DFT code, r²SCAN single point, 7 runs: from 21 s (24 atoms, 121 k-points, cell with vacuum) to 3.0 min (60 atoms, 54 k-points, cell with vacuum) on 16 vCPUs (AMD EPYC), summing to 7.6 min.", "Our DFT code, r²SCAN single point, 3 runs (6 atoms): from 13 s (1,936 k-points) to 43 s (2,310 k-points) on 4 vCPUs (AMD EPYC), summing to 83 s.", "Together these used 5.0 vCPU-hours.", "These runs were for 5 cuts of its faces together."]}}